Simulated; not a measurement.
{"formula": "Mn3Cr3Te8", "space_group": "R-3m", "property": "Bader charges", "method": {"name": "r²SCAN+rVV10, with Bader's analysis of the density", "program": "our DFT code", "known_error": "In our tests on over 100 crystals, our DFT code's and VASP's mean charges of an element differed by 0.01 e in the median, and by about 0.3 e at most, in perchlorates, where our DFT code's match a calculation with all the electrons."}, "notes": ["A Bader charge is not an oxidation state: in a salt it's usually smaller, and in an alloy it also counts how the atoms share the space.", "Our own script averages the atoms' charges, and gives any maximum of the density on a bond between two like atoms of a non-metal or metalloid to those atoms.", "Electrons between the atoms, as in an electride, count as an atom's unless the density has a maximum there.", "The values leave out spin–orbit coupling.", "The remaining notes are on the crystal's structure and ground state.", "r²SCAN+rVV10 can give a metal moments that are too large, or that the real one lacks, and can choose the wrong order."], "caution": "The crystal's structure or ground state is in some doubt; see the notes after the results.", "structure": {"cell": {"a": 8.135, "c": 19.917}, "sites": [["Mn", "3a", 0, 0, 0], ["Mn", "6c", 0, 0, 0.3753], ["Cr", "9d", 0.5, 0, 0.5], ["Te", "6c", 0, 0, 0.2399], ["Te", "18h", 0.1546, 0.8454, 0.088]], "relaxed_in": "r²SCAN+rVV10", "starting_structure": "a calculated one from the Alexandria database"}, "values": {"mean_charges_e": {"Mn": 0.96, "Cr": 1.03, "Te": -0.75}, "mean_basin_volumes_Å3": {"Mn": 15.8, "Cr": 12.5, "Te": 37.0}}, "ground_state": {"method": "r²SCAN+rVV10", "program": "our DFT code", "energy_above_hull_meV_per_atom": 15, "magnetic_order": "ferromagnetic"}, "notes_on_the_results": {"notes": ["The remaining notes are on the crystal's structure and ground state.", "The Mn ions lie on a symmetry axis and, by a rough count from the net moment, may have their d level partly filled, and no run started from a Jahn–Teller distortion that alternates from ion to ion. So r²SCAN+rVV10 could have missed a gap that needs such a distortion, or an order of the orbitals or charges."]}, "run_times": {"this_property": ["Our DFT code, r²SCAN+rVV10 single point with Bader charges (14 atoms, 6×6×6 k-mesh, spin-polarised): 49 s on 16 vCPUs (AMD EPYC)."]}}